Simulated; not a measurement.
{"formula": "C8H13F2N3O3S", "space_group": "P2_1", "property": "orbital make-up of the electronic states", "method": {"name": "r²SCAN+rVV10, with Löwdin's projections of the states", "program": "our DFT code", "known_error": "In our tests on 61 crystals, our DFT code and VASP agreed within 0.05 eV on a centre and 1 point on a share nine times in ten, but another choice of orbitals often changes a share by 10 to 60% of itself, and typically moves a centre by 0.1 eV, or by 0.3 for an early metal's d and 0.7 for a metal's p."}, "notes": ["Our DFT code projects the states on free atoms' orbitals, made orthogonal by Löwdin's method, and our own script averages over energy, so counts and shares are approximate.", "A shell's centre is the mean energy of the middle 80% of its filled states, over all its element's atoms, and its marks are the means around their 10% and 90% points. Its count includes its share of the bonds, so a formally empty shell has one too.", "Energies are from the valence-band top, and states are counted down to −12 eV. A shell may have gaps between its marks, so its centre is a mean and needn't be a level. Weight in a distant band can pull a mark far out, and the centre too.", "The shares of the highest filled and the lowest empty state are means over any states that are degenerate with them. Those within 0.3 eV can differ, since a flatter band nearby can outweigh that state.", "The rest of the states lies in shells that aren't named, such as most elements' outer s, or in no orbital, as between the atoms.", "The remaining notes are on the crystal's structure and ground state.", "In a crystal of molecules, the gap in r²SCAN+rVV10 was typically 35 to 45% narrower than by G₀W₀ in our tests."], "caution": "Some of these results are doubtful; see the notes after them.", "values": {"filled_shells": {"C 2p": {"electrons_per_atom": 2.5, "centre_eV": -5.96, "lower_mark_eV": -9.6, "upper_mark_eV": -2.3}, "H 1s": {"electrons_per_atom": 0.6, "centre_eV": -6.46, "lower_mark_eV": -10.0, "upper_mark_eV": -2.5}, "O 2p": {"electrons_per_atom": 4.6, "centre_eV": -4.0, "lower_mark_eV": -8.4, "upper_mark_eV": -1.4}, "N 2p": {"electrons_per_atom": 3.4, "centre_eV": -5.93, "lower_mark_eV": -10.0, "upper_mark_eV": -1.4}, "S 3p": {"electrons_per_atom": 4.0, "centre_eV": -2.11, "lower_mark_eV": -6.4, "upper_mark_eV": -0.1}, "F 2p": {"electrons_per_atom": 5.7, "centre_eV": -3.29, "lower_mark_eV": -6.7, "upper_mark_eV": -2.6}}, "shares_within_0.3_eV_of_the_valence_band_top_percent": {"S 3p": 75, "C 2p": 8, "H 1s": 7, "O 2p": 7, "N 2p": 1, "F 2p": 1, "the rest": 2}, "shares_within_0.3_eV_of_the_conduction_band_bottom_percent": {"C 2p": 64, "N 2p": 28, "H 1s": 1, "S 3p": 1, "O 2p": 1, "the rest": 5}, "shares_of_the_highest_filled_state_percent": {"S 3p": 75, "C 2p": 8, "O 2p": 7, "H 1s": 6, "F 2p": 1, "N 2p": 1, "the rest": 2}, "shares_of_the_lowest_empty_state_percent": {"C 2p": 65, "N 2p": 28, "H 1s": 1, "S 3p": 1, "the rest": 5}}, "structure": {"cell": {"a": 5.265, "b": 11.868, "c": 8.57, "beta": 105.31}, "sites": [["C", "2a", 0.0128, 0, 0.1569], ["C", "2a", 0.0236, 0.2348, 0.1755], ["C", "2a", 0.0705, 0.7792, 0.4895], ["C", "2a", 0.1249, 0.5566, 0.7547], ["C", "2a", 0.1638, 0.0632, 0.074], ["C", "2a", 0.2621, 0.7345, 0.6423], ["C", "2a", 0.3737, 0.6353, 0.4291], ["C", "2a", 0.4507, 0.5152, 0.4066], ["H", "2a", 0.0069, 0.9091, 0.1492], ["H", "2a", 0.1165, 0.3056, 0.4918], ["H", "2a", 0.1612, 0.849, 0.4411], ["H", "2a", 0.2503, 0.5134, 0.6927], ["H", "2a", 0.2776, 0.2256, 0.0289], ["H", "2a", 0.2707, 0.4395, 0.2051], ["H", "2a", 0.3218, 0.9322, 0.9797], ["H", "2a", 0.3387, 0.4561, 0.4603], ["H", "2a", 0.3653, 0.8026, 0.7192], ["H", "2a", 0.3401, 0.0062, 0.5312], ["H", "2a", 0.4086, 0.0625, 0.923], ["H", "2a", 0.4774, 0.6934, 0.3686], ["H", "2a", 0.4772, 0.3218, 0.8294], ["O", "2a", 0.0333, 0.3379, 0.1885], ["O", "2a", 0.4122, 0.4947, 0.2393], ["O", "2a", 0.4432, 0.663, 0.5993], ["N", "2a", 0.1194, 0.6707, 0.7437], ["N", "2a", 0.1545, 0.1773, 0.0827], ["N", "2a", 0.3118, 0.0174, 0.9897], ["S", "2a", 0.0231, 0.6614, 0.3518], ["F", "2a", 0.4685, 0.3575, 0.7179], ["F", "2a", 0.4986, 0.2827, 0.9711]], "relaxed_in": "r²SCAN+rVV10", "starting_structure": "a measured one from the Crystallography Open Database"}, "ground_state": {"method": "r²SCAN+rVV10", "program": "our DFT code", "energy_above_hull_meV_per_atom": 203, "magnetic_order": "none"}, "notes_on_the_results": {"notes": ["What a shell has below the lowest energy that is counted, as in the 2s bands of N, O and F, is left out, so its count can be short. That limit may run through a band here, so the marks and centres of H 1s and N 2p may depend on it."]}, "run_times": {"this_property": ["Our DFT code, r²SCAN+rVV10 single point with density of states (60 atoms, 45 k-points, 385-point k-mesh for the density of states): 2.6 min on 16 vCPUs (AMD EPYC)."]}}